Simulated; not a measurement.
{"formula": "Pt5GaSb", "space_group": "P4/mmm", "property": "band gap", "method": {"name": "HSE06, without phonons or spin–orbit coupling, but for the values that name the coupling", "program": "dft", "known_error": "In our tests HSE06 closed several narrow gaps, of up to 0.3 eV, and an optical one of 0.75 eV. A zero can also be false where the real crystal has a lower symmetry."}, "structure": {"cell": {"a": 3.967, "c": 7.469}, "sites": [["Pt", "1a", 0, 0, 0], ["Pt", "4i", 0, 0.5, 0.2562], ["Ga", "1c", 0.5, 0.5, 0], ["Sb", "1b", 0, 0, 0.5]], "relaxed_in": "r²SCAN", "starting_structure": "a calculated one from the Alexandria database"}, "values": {"band_gap_eV": 0.0, "band_gap_with_spin_orbit_eV": 0.0}, "ground_state": {"method": "r²SCAN", "program": "dft", "energy_above_hull_meV_per_atom": 8, "band_gap_eV": 0.0, "band_gap_with_spin_orbit_eV": 0.0, "magnetic_order": "none"}, "notes_on_the_results": {"notes": ["When HSE06 is made self-consistent with spin–orbit coupling, there is still no gap."]}, "run_times": {"this_property": ["HSE06 single point with band energies (7 atoms, 128 k-points, bands at 3 k-points): 17 s on 16 vCPUs (AMD EPYC).", "r²SCAN+SOC single point with band energies (7 atoms, 216 k-points, with a search for the band edges over many further k-points): 12 s on 16 vCPUs (AMD EPYC).", "HSE06+SOC single point with band energies (7 atoms, 128 k-points, bands at 2 k-points): 2.2 min on 16 vCPUs (AMD EPYC).", "Together these used 42 vCPU-minutes."]}}